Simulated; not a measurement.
{"formula": "CaAgIn4", "space_group": "Cmcm", "property": "relaxed structure and formation energy", "method": {"name": "r²SCAN", "program": "dft", "known_error": "On alloys and other crystals with few anions or none in our tests, it missed measured formation enthalpies by 0.05 eV per atom and volumes by 1.5% on average. Its competing phases and elements may have used any of our builds. Put on one zero, their energies agreed within 0.13 meV per atom in nine of ten, but about one magnetic run in fifty ended in another state."}, "notes": ["A learned potential took the relaxation's first steps, and DFT finished it. No distortion of lower symmetry was looked for, except any that an order of spins or orbitals brings, so the crystal may be unstable against one.", "The hull is built from a list of measured and predicted phases of these elements, in the same method. Most of those were relaxed by a learned potential and then loosely by DFT, which in a few left the potential's cell as it was.", "In our tests the cohesive energies of 22 transition metals missed by 0.4 eV per atom on average, and a compound carries its elements' errors in proportion.", "The states at the Fermi level are averaged over about 0.1 eV.", "A label such as In1 counts that element's sites, in the structure's order.", "The formation energy is relative to fcc Ca, fcc Ag and tetragonal In.", "Our list of phases has no other structure of this formula, so none was compared."], "structure": {"cell": {"a": 4.58, "b": 17, "c": 7.633}, "sites": [["Ca", "4c", 0, 0.3732, 0.25], ["Ag", "4c", 0, 0.7271, 0.25], ["In", "4a", 0, 0, 0], ["In", "4c", 0, 0.5615, 0.25], ["In", "8f", 0, 0.1776, 0.0499]], "relaxed_in": "r²SCAN", "before_relaxation": {"source": "a calculated one from the Alexandria database", "space_group": "Cmcm", "cell": {"a": 4.652, "b": 17.195, "c": 7.637}, "sites": [["Ca", "4c", 0, 0.3724, 0.25], ["Ag", "4c", 0, 0.7267, 0.25], ["In", "4a", 0, 0, 0], ["In", "4c", 0, 0.5606, 0.25], ["In", "8f", 0, 0.1771, 0.0495]]}}, "values": {"formation_energy_eV_per_atom": -0.314, "energy_above_hull_meV_per_atom": 16, "cohesive_energy_eV_per_atom": 2.74, "band_gap_eV": 0.0, "states_at_fermi_level_per_eV_per_atom": 0.29, "unenhanced_sommerfeld_coefficient_mJ_per_K2_per_mol_of_atoms": 0.68, "density_g_per_cm3": 6.79, "volume_Å3_per_atom": 24.77, "magnetic_order": "none", "dimensions_of_bonding": 3, "is_polar": false, "nearest_neighbours_Å": {"Ag–In": 2.8, "In–In": 3.04, "Ca–In": 3.2}, "neighbours": {"Ca": "13 In at 3.20 to 3.97 Å and 2 Ag at 3.38 Å", "Ag": "7 In (2 at 2.80, 1 at 2.81 and 4 at 2.88 Å) and 2 Ca at 3.38 Å", "In1": "6 In (2 at 3.04 and 4 at 3.16 Å) and 4 Ca at 3.68 Å", "In2": "1 Ag at 2.81 Å, 8 In (4 at 3.16 and 4 at 3.39 Å) and 3 Ca (1 at 3.20 and 2 at 3.97 Å)", "In3": "3 Ag (1 at 2.80 and 2 at 2.88 Å), 6 In at 3.04 to 3.45 Å and 3 Ca (2 at 3.35 and 1 at 3.66 Å)"}, "lowest_mixture_of_other_formulas": [{"formula": "AgIn2", "space_group": "Fm-3m", "share_of_atoms": 0.5, "formation_energy_eV_per_atom": -0.066, "structure_is_by_analogy": true}, {"formula": "CaIn2", "space_group": "P6_3/mmc", "share_of_atoms": 0.5, "formation_energy_eV_per_atom": -0.594, "structure_is_from": "the Materials Project"}], "energy_above_that_mixture_meV_per_atom": 16}, "notes_on_the_results": {"notes": ["The AgIn₂ in the mixture lies 19 meV per atom below a measured form, which is in space group I4/mcm (COD 1509415).", "The relaxed crystal is itself among the listed phases, one from Alexandria.", "No moments survive from a start with parallel spins."]}, "run_times": {"relaxation_and_ground_state": ["The learned potential PET-MAD, first guess at the structure, which DFT may not use (12 atoms): 11 s on 4 vCPUs (AMD EPYC).", "r²SCAN single point, 4 runs (12 atoms): from 12 s (45 k-points, spin-polarised) to 30 s (360 k-points) on 4 vCPUs, summing to 85 s.", "r²SCAN relaxation, 2 runs (12 atoms, 4 steps): 24 s (160 k-points) and 56 s (360 k-points) on 4 vCPUs.", "r²SCAN single point with band energies (12 atoms, 160 k-points, bands at 152 k-points): 54 s on 4 vCPUs (Intel Xeon 6975P-C).", "Together these used 15 vCPU-minutes."]}}